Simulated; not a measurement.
{"formula": "La2CuAsS5", "space_group": "Cmc2_1", "property": "elastic stiffness", "method": {"name": "r²SCAN, from the stresses under strains of about 1% with the atoms relaxed, at 0 K", "program": "dft", "known_error": "In our tests of r²SCAN on semiconductors and insulators without moments, the bulk modulus was typically 6% from the measured one (167 crystals), and the shear modulus 4%, mostly too high (57)."}, "notes": ["The constants are the independent ones, in Voigt's notation, with x along a and y in the plane of a and b.", "The first three moduli are a polycrystal's, as Hill's means of Reuss's and Voigt's bounds, and they give the sound speeds and the Debye temperature. The hydrostatic bulk modulus is a single crystal's, in the limit of zero pressure. The minimum conductivity is Cahill's estimate of what vibrations alone would carry in the same solid fully disordered, at high temperature, and isn't the crystal's.", "An elastically stable crystal can still have unstable vibrations.", "The remaining notes are on the crystal's structure and ground state.", "r²SCAN puts Cu's and Ag's filled d levels too high, so such a compound's gap is typically 0.6 to 1.1 eV too narrow, and can close."], "caution": "Some of these results are doubtful; see the notes after them.", "values": {"bulk_modulus_GPa": 66.0, "shear_modulus_GPa": 18.0, "young_modulus_GPa": 49.5, "poisson_ratio": 0.38, "elastically_stable": true, "elastic_constants_GPa": {"C11": 130, "C12": 57.1, "C13": 53.3, "C22": 86.4, "C23": 36.2, "C33": 103, "C44": 30.7, "C55": 7.8, "C66": 9.5}, "density_g_per_cm3": 4.79, "hydrostatic_bulk_modulus_GPa": 63.8, "bulk_modulus_bounds_GPa": [63.8, 68.1], "shear_modulus_bounds_GPa": [14.8, 21.2], "universal_anisotropy_index": 2.2, "bulk_over_shear_modulus": 3.67, "young_moduli_along_x_y_z_GPa": [83.0, 59.4, 78.7], "linear_compressibilities_along_x_y_z_per_TPa": [1.75, 7.9, 6.02], "longitudinal_sound_speed_km_per_s": 4.33, "transverse_sound_speed_km_per_s": 1.94, "mean_sound_speed_km_per_s": 2.19, "debye_temperature_K": 232, "minimum_lattice_thermal_conductivity_W_per_m_K": 0.58}, "structure": {"cell": {"a": 4.062, "b": 17.313, "c": 11.367}, "sites": [["La", "4a", 0, 0.1175, 0], ["La", "4a", 0, 0.1215, 0.3764], ["Cu", "4a", 0, 0.2455, 0.5748], ["As", "4a", 0, 0.4098, 0.2099], ["S", "4a", 0, 0.0355, 0.6229], ["S", "4a", 0, 0.3014, 0.3625], ["S", "4a", 0, 0.3091, 0.0368], ["S", "4a", 0, 0.3538, 0.6854], ["S", "4a", 0, 0.4919, 0.3892]], "relaxed_in": "r²SCAN", "starting_structure": "a calculated one from the Alexandria database"}, "ground_state": {"method": "r²SCAN", "program": "dft", "energy_above_hull_meV_per_atom": 109, "magnetic_order": "none"}, "notes_on_the_results": {"notes": ["The crystal is so anisotropic that its polycrystal's shear modulus, and what follows from that, is only a rough guide."]}, "run_times": {"this_property": ["r²SCAN relaxation in a fixed cell for the elastic constants, 7 runs (18 atoms, 144 k-points): from 55 s (3 steps) to 3.2 min (8 steps) on 16 vCPUs (Intel Xeon), summing to 15 min.", "r²SCAN single point for the elastic constants (18 atoms, 144 k-points): 18 s on 16 vCPUs (Intel Xeon).", "Together these used 4.1 vCPU-hours."]}}